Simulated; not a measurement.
{"formula": "Fr2NaGdCl6", "space_group": "Fm-3m", "property": "band gap", "method": {"name": "HSE06, without phonons or spin–orbit coupling, but for the values that name the coupling", "program": "dft", "known_error": "In our tests on 19 halides to which it gave over 6 eV, HSE06 was 2 eV narrower than the measured gap on average."}, "notes": ["That is with the moments along c, and is only an estimate, since a magnet's band edges may be other states in the two methods.", "The remaining notes are on the crystal's structure and ground state.", "Nearly all the compounds of Fr from which the hull is built are copies of like elements' compounds, so a missing competing phase is likelier than usual.", "r²SCAN+rVV10 can choose the wrong magnetic order, or give one to a crystal that really has none."], "caution": "The crystal's structure or ground state is in some doubt; see the notes after the results.", "values": {"band_gap_eV": 6.33, "gap_type": "direct", "valence_top_at": "Γ", "conduction_bottom_at": "Γ", "least_direct_gap_eV": 6.33, "band_gap_with_spin_orbit_eV": 6.16}, "structure": {"cell": {"a": 10.749}, "sites": [["Fr", "8c", 0.25, 0.25, 0.25], ["Na", "4a", 0, 0, 0], ["Gd", "4b", 0.5, 0.5, 0.5], ["Cl", "24e", 0.2532, 0, 0]], "relaxed_in": "r²SCAN+rVV10", "starting_structure": "a guess, made by putting other elements into another crystal's structure, with its cell estimated from like compounds, by learned potentials and a fit to DFT's volumes"}, "ground_state": {"method": "r²SCAN+rVV10", "program": "dft", "energy_above_hull_meV_per_atom": 0, "band_gap_eV": 4.41, "band_gap_with_spin_orbit_eV": 4.24, "magnetic_order": "ferromagnetic", "kind_of_order_is_decided_in_this_method": false}, "notes_on_the_results": {"notes": ["Both edges belong to the majority spin.", "The gap with spin–orbit coupling is HSE06's, less the 0.17 eV that the coupling takes from the gap in r²SCAN+rVV10 on this structure.", "The remaining notes are on the crystal's structure and ground state.", "The magnetic order is undecided, since the lowest states are too close to rank with confidence. The spins lie 7.6 Å or more apart and hardly couple, so they would be paramagnetic at all but the lowest temperatures."]}, "run_times": {"this_property": ["HSE06 single point with band energies (10 atoms, 16 k-points, bands at 2 k-points, spin-polarised): 14 s on 16 vCPUs (AMD EPYC)."]}}